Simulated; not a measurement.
{"formula": "MgSiO3", "space_group": "Pnma", "property": "Seebeck coefficient against doping and temperature", "of": {"carriers": "holes"}, "method": {"name": "Boltzmann equation at a constant relaxation time, on HSE06's bands with spin–orbit coupling, as our own script fitted them to its levels and r²SCAN's", "program": "The DFT code and BoltzTraP2 26.3.1", "known_error": "In our only tests with gaps over 1 eV in r²SCAN, on three oxides and TiCoSb, whose gaps reach 2.2 eV, it fell short of all 14 measured coefficients, typically by a third."}, "notes": ["BoltzTraP2 interpolated the bands from 254 k-points that symmetry leaves distinct, and misses further points near the edges by about 4 meV.", "Each mass is that of one parabolic band with as many holes and the same conductivity or Seebeck coefficient.", "The values without an axis are for grains of all orientations side by side.", "While one sign of carrier conducts, the coefficient depends on how the relaxation time changes with energy, and not on its length. The second set of values has scattering in proportion to the density of states, which in doped crystals missed measurements by more, nearly always falling short, and sometimes had the wrong sign.", "Doping only moves the Fermi level in the static crystal's bands, which is crude at 10²¹ per cm³. Phonon drag and polarons are left out, and whether the crystal can be so doped or so heated isn't calculated.", "The remaining notes are on the crystal's structure and ground state.", "The measured crystal that matches it was made under high pressure, and may be only metastable at normal pressure.", "A real form can lie above another if it is made at high pressure or temperature. DFT can also misrank two forms, as r²SCAN puts rutile above anatase, and hcp Co above bcc.", "The gap in r²SCAN is typically 20 to 30% too narrow, by our tests."], "caution": "Some of these results are doubtful; see the notes after them.", "values": {"net_doping_per_cm3": [1e+18, 1e+19, 1e+20, 1e+21], "seebeck_coefficient_microvolt_per_K": {"300 K": [717, 519, 328, 161], "600 K": [827, 629, 432, 241], "900 K": [881, 683, 485, 289]}, "seebeck_coefficient_with_scattering_by_density_of_states_microvolt_per_K": {"300 K": [593, 396, 209, 86], "600 K": [732, 534, 338, 160], "900 K": [803, 605, 408, 217]}, "seebeck_coefficient_by_axis_microvolt_per_K": {"a": {"300 K": [742, 545, 353, 180], "600 K": [845, 646, 449, 255], "900 K": [893, 695, 497, 300]}, "b": {"300 K": [695, 498, 306, 143], "600 K": [807, 609, 412, 223], "900 K": [864, 666, 468, 274]}, "c": {"300 K": [760, 563, 369, 184], "600 K": [850, 652, 454, 259], "900 K": [898, 700, 502, 305]}}, "conductivity_over_relaxation_time_1e18_per_ohm_m_s": {"300 K": [0.012, 0.12, 1.2, 11], "600 K": [0.0091, 0.091, 0.9, 8.5], "900 K": [0.0072, 0.072, 0.72, 6.9]}, "conductivity_over_relaxation_time_by_axis_1e18_per_ohm_m_s": {"a": {"300 K": [0.009, 0.089, 0.89, 8.8], "600 K": [0.008, 0.08, 0.79, 7.8], "900 K": [0.0068, 0.068, 0.68, 6.6]}, "b": {"300 K": [0.022, 0.22, 2.1, 17], "600 K": [0.014, 0.14, 1.3, 12], "900 K": [0.0099, 0.099, 0.99, 9.4]}, "c": {"300 K": [0.0058, 0.058, 0.58, 6.1], "600 K": [0.0056, 0.056, 0.56, 5.5], "900 K": [0.0049, 0.049, 0.49, 4.8]}}, "fermi_level_below_the_valence_band_top_eV": {"300 K": [-0.14, -0.08, -0.02, 0.06], "600 K": [-0.36, -0.24, -0.12, 0.01], "900 K": [-0.61, -0.43, -0.25, -0.06]}, "conductivity_mass_in_electron_masses": {"300 K": [2.3, 2.3, 2.4, 2.7], "600 K": [3.1, 3.1, 3.1, 3.3], "900 K": [3.9, 3.9, 3.9, 4.1]}, "seebeck_mass_in_electron_masses": {"300 K": [5.7, 5.7, 5.9, 6.8], "600 K": [6.6, 6.6, 6.7, 6.8], "900 K": [6.7, 6.7, 6.7, 6.7]}, "highest_power_factor_over_relaxation_time_1e10_W_per_m_K2_s": {"300 K": 27, "600 K": 49, "900 K": 58}, "doping_at_that_power_factor_per_cm3": {"300 K": 1e+21, "600 K": 1e+21, "900 K": 1e+21}, "seebeck_coefficient_at_that_power_factor_microvolt_per_K": {"300 K": 161, "600 K": 241, "900 K": 289}, "gap_of_these_bands_eV": 7.94}, "structure": {"cell": {"a": 4.933, "b": 6.899, "c": 4.774}, "sites": [["Mg", "4c", 0.0576, 0.25, 0.4849], ["Si", "4a", 0, 0, 0], ["O", "4c", 0.466, 0.25, 0.6034], ["O", "8d", 0.2015, 0.5534, 0.6965]], "relaxed_in": "r²SCAN", "starting_structure": "a measured one from the Crystallography Open Database"}, "ground_state": {"method": "r²SCAN", "program": "dft", "energy_above_hull_meV_per_atom": 201, "magnetic_order": "none"}, "notes_on_the_results": {"notes": ["The bands are r²SCAN's, corrected by a fit to HSE06's own levels at 40 k-points. Near the edges the fit misses a point that is left out of it by about 6 meV, on average.", "The bands have a gap of 7.94 eV, against a gap of 6.88 eV in r²SCAN with spin–orbit coupling.", "Within 0.3 eV of their top, the valence bands have maxima at a point near k = (0, 0.33, 0) (2 valleys), at a point near k = (0.14, 0, 0.05) (2 valleys, 0.08 eV lower), at a point near k = (0.13, 0.15, 0) (4 valleys, 0.18 eV lower), at a point near k = (0.04, 0.5, 0.13) (2 valleys, 0.19 eV lower) and further off at other points. Here k is in the reciprocal axes of the conventional cell. Valleys with a barrier of under 15 meV between them count as one.", "The highest power factor is sought among the dopings of 10¹⁷ to 10²¹ per cm³ that give the coefficient the carriers' own sign, and leave the Fermi level within 0.5 eV of the gap. At 300, 600 and 900 K it is still rising at one of those limits.", "The remaining notes are on the crystal's structure and ground state.", "The crystal lies 201 meV per atom above another structure of this formula, a measured one (COD 1548551) in space group P2_1/c."]}, "run_times": {"this_property": ["r²SCAN+SOC single point with band energies, 7 runs (20 atoms, 72 k-points): from 9 s (bands at 10 k-points) to 27 s (bands at 92 k-points) on 16 vCPUs (AMD EPYC), summing to 1.9 min.", "Gaussian-process model of a hybrid's correction to the bands, 3 runs: 2 s each on 4 vCPUs (Intel Xeon), summing to 6 s.", "HSE06+SOC single point with band energies, 2 runs (20 atoms, 24 k-points, light settings): 60 s (bands at 12 k-points) and 64 s (bands at 18 k-points) on 16 vCPUs (AMD EPYC).", "BoltzTraP2, band interpolation and Boltzmann transport (20 atoms, 13 bands, 254 irreducible k-points): 5 s on 4 vCPUs (Intel Xeon).", "BoltzTraP2, band interpolation and search for valleys (20 atoms, 13 bands, 254 irreducible k-points): 3 s on 4 vCPUs (Intel Xeon).", "Together these used 65 vCPU-minutes."]}}